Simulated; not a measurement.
{"formula": "Ti3Ni2Pd2Sb4", "space_group": "Pm", "property": "orbital make-up of the electronic states", "method": {"name": "r²SCAN, with Löwdin's projections of the states", "program": "our DFT code", "known_error": "In our tests on 61 crystals, our DFT code and VASP agreed within 0.05 eV on a centre and 1 point on a share nine times in ten, but another choice of orbitals often changes a share by 10 to 60% of itself, and typically moves a centre by 0.1 eV, or by 0.3 for an early metal's d and 0.7 for a metal's p."}, "notes": ["Our DFT code projects the states on free atoms' orbitals, made orthogonal by Löwdin's method, and our own script averages over energy, so counts and shares are approximate.", "A shell's centre is the mean energy of the middle 80% of its filled states, over all its element's atoms, and its marks are the means around their 10% and 90% points. Its count includes its share of the bonds, so a formally empty shell has one too.", "Energies are from the Fermi level, and states are counted down to −12 eV, or −17 for Ti 3d, Sb 5s and Sb 5p. A shell may have gaps between its marks, so its centre is a mean and needn't be a level. Weight in a distant band can pull a mark far out, and the centre too.", "Densities of states are of both spins, and are converged to about 5%, except beside narrow peaks and in dips. Those at the Fermi level are averaged over about 0.1 eV, so beside a steep edge they take in its tail.", "The rest of the states lies in shells that aren't named, such as most elements' outer s, or in no orbital, as between the atoms. Most metals' empty p shells aren't projected on, so their neighbours' counts and shares take in part of that weight.", "These states are calculated without spin–orbit coupling, which would split Sb 5p."], "values": {"filled_shells": {"Ti 3d": {"electrons_per_atom": 2.9, "centre_eV": -2.0, "lower_mark_eV": -5.3, "upper_mark_eV": -0.5}, "Ni 3d": {"electrons_per_atom": 8.9, "centre_eV": -2.32, "lower_mark_eV": -3.9, "upper_mark_eV": -1.1}, "Pd 4d": {"electrons_per_atom": 9.4, "centre_eV": -3.64, "lower_mark_eV": -5.3, "upper_mark_eV": -1.9}, "Sb 5s": {"electrons_per_atom": 1.6, "centre_eV": -10.36, "lower_mark_eV": -11.4, "upper_mark_eV": -6.0}, "Sb 5p": {"electrons_per_atom": 3.7, "centre_eV": -3.85, "lower_mark_eV": -6.0, "upper_mark_eV": -1.1}}, "states_at_the_fermi_level_per_eV_per_atom": 0.24, "mean_states_per_eV_per_atom_in_ranges_from_the_fermi_level": {"−1.5 to 0 eV": 0.66, "−0.3 to 0 eV": 0.19, "0 to 0.3 eV": 0.64, "0 to 1.5 eV": 0.94}, "shares_at_the_fermi_level_percent": {"Ti 3d": 63, "Ni 3d": 14, "Sb 5p": 11, "Pd 4d": 6, "Sb 5s": 1, "the rest": 5}, "states_at_the_fermi_level_per_eV_per_atom_of_its_element": {"Ti 3d": 0.55, "Ni 3d": 0.18, "Pd 4d": 0.077, "Sb 5s": 0.006, "Sb 5p": 0.074}}, "structure": {"cell": {"a": 6.66, "b": 4.019, "c": 7.555, "beta": 90.54}, "sites": [["Ti", "1a", 0, 0, 0], ["Ti", "1a", 0.4758, 0, 0.9179], ["Ti", "1b", 0.557, 0.5, 0.4929], ["Ni", "1a", 0.4134, 0, 0.2603], ["Ni", "1b", 0.6269, 0.5, 0.1464], ["Pd", "1a", 0.8809, 0, 0.6364], ["Pd", "1b", 0.1716, 0.5, 0.777], ["Sb", "1a", 0.281, 0, 0.5724], ["Sb", "1a", 0.7932, 0, 0.3023], ["Sb", "1b", 0.2472, 0.5, 0.1279], ["Sb", "1b", 0.7536, 0.5, 0.8327]], "relaxed_in": "r²SCAN", "starting_structure": "a calculated one from the Open Quantum Materials Database"}, "ground_state": {"method": "r²SCAN", "program": "our DFT code", "energy_above_hull_meV_per_atom": 134, "magnetic_order": "none"}, "notes_on_the_results": {"notes": ["Within 1.5 eV of the Fermi level the density of states, per eV and atom and averaged over about 0.1 eV, is highest (1.25) at −0.70 eV. It stays above half of that from −0.93 to −0.48 eV. Within 1.5 eV of the Fermi level it is lowest (0.18) at −0.10 eV."]}, "run_times": {"this_property": ["Our DFT code, r²SCAN single point with density of states (11 atoms, 270 k-points, 1,440-point k-mesh for the density of states): 1.8 min on 16 vCPUs (AMD EPYC)."]}}